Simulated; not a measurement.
{"formula": "Ba2VN3", "space_group": "Cmce", "property": "self-trapping of a carrier as a small polaron", "of": {"carrier": "hole"}, "method": {"name": "r²SCAN supercell at one k-point, searched from several distortions in PBEsol, with the carrier's self-interaction avoided by taking its energy from an orbital of the distorted, neutral cell and its forces from a run with a twentieth of it", "program": "VASP 6.6.1, with our DFT code for the permittivities", "known_error": "In 34 cases in oxides and halides, of which only three were free holes, it agreed with measurement on whether a carrier traps itself."}, "notes": ["A starting distortion around a single atom was calculated for N, and for no other element.", "Only a few of the crystal's bonds and sites were distorted, so a trap elsewhere isn't ruled out.", "The remaining notes are on the crystal's structure and ground state.", "The gap in r²SCAN is typically 20 to 30% too narrow, by our tests."], "caution": "The crystal's structure or ground state is in some doubt; see the notes after the results.", "values": {"trapping_energy_eV": 0.0}, "structure": {"cell": {"a": 5.885, "b": 11.576, "c": 12.998}, "sites": [["Ba", "8f", 0, 0.0558, 0.1456], ["Ba", "8f", 0, 0.1411, 0.5775], ["V", "8f", 0, 0.245, 0.3321], ["N", "8e", 0.25, 0.277, 0.25], ["N", "8f", 0, 0.0961, 0.3658], ["N", "8f", 0, 0.1665, 0.9426]], "relaxed_in": "r²SCAN", "starting_structure": "a calculated one from the Materials Project"}, "ground_state": {"method": "r²SCAN", "program": "our DFT code", "energy_above_hull_meV_per_atom": 0, "magnetic_order": "none"}, "notes_on_the_results": {"notes": ["The supercell has 72 atoms, and its images lie 10.6 Å apart. In that cell, at one mean-value k-point, away from Γ, VASP relaxed three starting distortions with PBEsol, in which none bound the hole, and then the likeliest of them with r²SCAN. In r²SCAN, at that k-point, the undistorted cell's highest filled orbital is 89% on N, 6% on V and 5% on Ba, counting only what lies within spheres about the atoms.", "No self-trapped hole was found. From the likeliest starting structure it spread too far to count as localised in both functionals, even when the forces that it exerts on the atoms were artificially increased. So the trapping energy is given as 0. A large polaron, wider than the cell, isn't ruled out.", "The remaining notes are on the crystal's structure and ground state.", "Learned potentials relaxed some other structures of this formula and put them higher, and DFT didn't calculate them, so one may still be lower."]}, "run_times": {"this_property": ["Our DFT code, r²SCAN single point (24 atoms, 24 k-points): 13 s on 4 vCPUs (AMD EPYC).", "Our DFT code, r²SCAN DFPT Γ-point phonons, permittivity and Born charges with their ground state (24 atoms, 48 k-points, further k-points of its own for the field's response): 1.9 min on 16 vCPUs (AMD EPYC).", "pydefect, finite-size charge corrections, 4 runs: 2 to 3 s each on 4 vCPUs (AMD EPYC), summing to 11 s."]}}